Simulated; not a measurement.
{"formula": "Ag(O2)F", "space_group": "C222_1", "property": "magnetic ground state among collinear orders", "method": {"name": "r²SCAN", "program": "dft", "known_error": "On insulators without a U in our tests, it told rightly whether a magnet has a net moment or is an antiferromagnet in 124 of 135, missed measured ordered moments by 0.4 μB on average, and gave an order to 9 of 22 that really have none. Its competing phases and elements may have used one too. Put on one zero, their energies agreed within 0.13 meV per atom in nine of ten, but about one magnetic run in fifty ended in another state."}, "notes": ["The moments are spins alone, and a site's is that within a sphere whose radius is about 0.4 of its atom's shortest bond.", "Where the moments lie on non-metals, the gap in r²SCAN can be far narrower than a hybrid functional's."], "caution": "Some of these results are doubtful; see the notes after them.", "values": {"magnetic_order": "antiferromagnetic", "kind_of_order_is_decided_in_this_method": true, "net_moment_μB_per_formula_unit": 0.0, "site_moments_μB": {"O": [0.47, -0.47]}, "list_of_orders": [{"order": "the ground state's order (spins opposed in all of the O–O pairs at 2.69 Å, all at 2.80 Å and none at 3.95 Å)", "energy_meV_per_magnetic_atom": -89}, {"order": "spins opposed in all of the O–O pairs at 2.69 Å, none at 2.80 Å and none at 3.95 Å", "energy_meV_per_magnetic_atom": -80}, {"order": "spins opposed in all of the O–O pairs at 3.95 Å (0.5 μB on only half of the O)", "energy_meV_per_magnetic_atom": -19.1}, {"order": "spins opposed in none of the O–O pairs at 2.69 Å, all at 2.80 Å and none at 3.95 Å", "energy_meV_per_magnetic_atom": -11.1}, {"order": "parallel spins", "energy_meV_per_magnetic_atom": 0}]}, "structure": {"cell": {"a": 4.325, "b": 12.856, "c": 4.155}, "sites": [["Ag", "4b", 0, 0.1715, 0.25], ["O", "8c", 0.242, 0.0458, 0.546], ["F", "4b", 0, 0.7463, 0.25]], "relaxed_in": "r²SCAN", "starting_structure": "a calculated one from the Open Quantum Materials Database"}, "ground_state": {"method": "r²SCAN", "program": "dft", "energy_above_hull_meV_per_atom": 69}, "notes_on_the_results": {"notes": ["By their coarse meshes of k-points, the list's energies can be several meV off.", "The crystal's relaxation began in space group P2_1 with 8 atoms in the primitive cell, and ended within 0.03 Å of the higher symmetry of space group C222_1.", "Only estimates put some other structures of this formula higher, so one may still be lower. They rest partly on a stored DFT result in the DFT code's r²SCAN+D3, shifted by a fit to the scale of the DFT code's r²SCAN, and partly on a structure that a learned potential relaxed, and DFT didn't.", "Spins are parallel out to 1.24 Å, and opposed in all of the O–O pairs at 2.69 Å and in all at 2.80 Å. The spins form alternating (001) layers, 2.1 Å apart.", "This is the lowest state found from 19 collinear starts. The list's distances and energies, per O, are from rougher runs with fewer k-points, on one structure close to the final one. With the two compared states relaxed and with the full k-points, this state lies 15.7 meV per O below parallel spins.", "Parallel spins gain 50 meV per O over the state without moments, to which they first led, when they are relaxed from the opposed order's symmetrised structure and larger moments. That shifts atoms by up to 1.29 Å, and the gain includes any tilts or other moves that come with it. The comparison of the orders is with that state."]}}